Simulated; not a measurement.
{"formula": "Mg5Ni3", "space_group": "C2/c", "property": "Bader charges", "method": {"name": "r²SCAN, with Bader's analysis of the density", "program": "our DFT code", "known_error": "In our tests on over 100 crystals, our DFT code's and VASP's mean charges of an element differed by 0.01 e in the median, and by about 0.3 e at most, in perchlorates, where our DFT code's match a calculation with all the electrons."}, "notes": ["Sites are numbered by element in the order of the structure's list, and are given only where an element's atoms differ by 0.05 e or more.", "A Bader charge is not an oxidation state: in a salt it's usually smaller, and in an alloy it also counts how the atoms share the space.", "Our own script averages the atoms' charges, and gives any maximum of the density on a bond between two like atoms of a non-metal or metalloid to those atoms.", "Electrons between the atoms, as in an electride, count as an atom's unless the density has a maximum there."], "values": {"mean_charges_e": {"Mg": 1.47, "Ni": -2.45}, "charges_of_unlike_sites_e": {"Mg1": 1.39, "Mg2": 1.5, "Mg3": 1.49, "Ni1": -2.14, "Ni2": -2.61}, "mean_basin_volumes_Å3": {"Mg": 6.7, "Ni": 31.6}}, "structure": {"cell": {"a": 10.813, "b": 9.89, "c": 5.277, "beta": 114.79}, "sites": [["Mg", "4e", 0, 0.0165, 0.25], ["Mg", "8f", 0.0809, 0.2868, 0.5623], ["Mg", "8f", 0.2171, 0.4326, 0.2138], ["Ni", "4e", 0, 0.5053, 0.25], ["Ni", "8f", 0.1653, 0.1778, 0.0782]], "relaxed_in": "r²SCAN", "starting_structure": "a calculated one from the Alexandria database"}, "ground_state": {"method": "r²SCAN", "program": "our DFT code", "energy_above_hull_meV_per_atom": 94, "magnetic_order": "none"}, "run_times": {"this_property": ["Our DFT code, r²SCAN single point with Bader charges (16 atoms, 360 k-points): 20 s on 16 vCPUs (AMD EPYC)."]}}